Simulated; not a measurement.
{"formula": "Hf2CSb", "space_group": "R-3m", "property": "Mössbauer parameters", "of": {"nucleus": "121Sb"}, "method": {"name": "r²SCAN", "program": "dft", "known_error": "In our tests its isomer shifts missed 16 measured ones by 0.5 mm/s on average, and its quadrupole couplings missed 83 measured ones of various elements, three of them Sb's, by 10% in the median."}, "notes": ["The parameters are for atoms at rest. Velocities are for the γ ray of 37.13 keV. The coupling is eQVzz, for the ground level's tabulated quadrupole moment Q of −543 mb (Stone, IAEA, INDC(NDS)-0833, 2021).", "The isomer shift is against InSb, from the density at the nucleus by a straight line that is fitted to the measured shifts of 16 sites. In our tests that line put InSb itself at +0.47 mm/s, and not at zero. How well it ranks similar crystals hasn't been tested.", "Spin–orbit coupling is left out, which can move the gradients at and beside Hf and Sb. In our tests it moved some heavy elements' by next to nothing, and Bi's in Bi₂Se₃ by over half."], "structure": {"cell": {"a": 3.436, "c": 20.648}, "sites": [["Hf", "6c", 0, 0, 0.2768], ["C", "3a", 0, 0, 0], ["Sb", "3b", 0, 0, 0.5]], "relaxed_in": "r²SCAN", "starting_structure": "a calculated one from the Alexandria database"}, "values": {"sites": {"Sb": {"isomer_shift_mm_per_s": 0.46, "quadrupole_coupling_mm_per_s": 7.03, "Vzz_1e21_V_per_m2": -16.0, "asymmetry": 0, "Vzz_axis": "along c"}}}, "ground_state": {"method": "r²SCAN", "program": "dft", "energy_above_hull_meV_per_atom": 99, "magnetic_order": "none"}, "notes_on_the_results": {"notes": ["By Löwdin's projections, Sb's valence shell holds 1.56 s and 3.64 p electrons, of which the p orbital along the axis of Vzz holds 1.34 electrons, and the two across it 1.15 each on average. These counts move charge from anions to cations, so they compare only between sites with like neighbours, and to about 0.03 electron. In our tests an imbalance of under 0.2 electron followed the gradient poorly. In a few test crystals an s electron was worth about −19 mm/s of shift, and a p electron +1.", "The remaining notes are on the crystal's structure and ground state.", "Another structure of this formula, one from Alexandria in space group P6_3/mmc, lies 74 meV per atom below the crystal."]}, "run_times": {"this_property": ["r²SCAN single point with electric field gradients (4 atoms, 17,150 k-points): 40 s on 16 vCPUs (Intel Xeon).", "r²SCAN single point with electric field gradients (4 atoms, 5,776 k-points): 54 s on 4 vCPUs (Intel Xeon).", "r²SCAN single point (4 atoms, 3,200 k-points): 38 s on 4 vCPUs (Intel Xeon).", "Together these used 17 vCPU-minutes."]}}